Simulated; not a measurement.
{"material": "amorphous SiO₂/largely crystalline HfO₂ with an oxide layer of 50% Al and 50% Y", "family": "dipole layers between amorphous silica and largely crystalline hafnia", "design": {"dopant": "Y", "codopant": "Al", "share": 50}, "added_cations_1e14_per_cm2": {"Al": 3.63, "Y": 3.63}, "method": "Learned potentials made this structure. NEP89 quenched the two films, and PET-MAD relaxed them, and then, with every mass set to 25 u, melted the middle of the stack at 5000 K, held it at 3200 K for 4.5 ps, cooled it to 1400 K in 9 ps and then to 100 K, and relaxed it. r²SCAN at 500 eV (PAW, Γ point, dipole correction) then relaxed it for up to 12 steps, towards 0.12 eV/Å. Atoms tagged 0 stayed where the potentials put them, and those tagged 2 moved as one body. The undoped stacks' and crystalline oxides' values were calculated beforehand in the DFT code, with the same PAW files. A threshold shift is the vacuum step of a blank, which is the same stack with a layer of HfO₂, less this stack's.", "check_against_measurements": "This method missed its check: for six elements, differences between mean shifts were 0.32 V off, where 0.25 was allowed and predicting no change gives 0.44. That supports a large change's direction, and not its size. The other quantities are unchecked. Measured with Al alone, in other stacks: +40 mV for each 10¹⁴/cm² (Suarez-Segovia et al., IEEE Electron Device Letters), and +0.12 V for 0.56 nm of its oxide (Zheng et al., IEEE Transactions on Electron Devices, 2022). Measured with Y alone, in other stacks: −0.14 V for 0.1 nm of its oxide, and −0.22 V for 0.7 nm (Zheng et al., IEEE Transactions on Electron Devices, 2022).", "limits": "There is no silicon channel, gate metal or fixed charge, and the layer was put at the interface by hand. The potentials have no explicit long-range electrostatics. PET-MAD's energies favour large dipoles more than r²SCAN's do, so it probably exaggerates differences between layers. The slab's free faces can set its gap. The melt's height is fixed by an assumed volume for each oxide, which the added thickness mostly repeats.", "note": "This is one small glass. Its step scatters from glass to glass by 0.6 to 1.2 V, depending on the layer, so only the mean of many is a prediction. A state's shares are as the DFT code divides it among the atoms, and another division would give other shares.", "zero_of_the_shifts": "The blank only adds HfO₂ to HfO₂, which should shift nothing, yet its vacuum step lies 0.26 ± 0.05 V from that of the stack with no layer, for an unknown cause. So the zero of these shifts is unsure by about that much, and those from the blank were mostly more negative than the measured ones. This layer's mean shift is negative from the blank and positive from the stack with no layer, so the calculation doesn't show which way it moves a threshold.", "threshold_shift_of_all_cells_V": {"mean": -0.181, "standard_error": 0.07, "cells": 128, "mean_from_the_stack_with_no_layer": 0.084}, "r2SCAN": {"vacuum_step_hafnia_less_silica_eV": -1.815, "slab_gap_eV": 3.606, "highest_filled_state_shares": {"O": 0.92, "Si": 0.01, "Hf": 0.01, "Al": 0.02, "Y": 0.04}, "lowest_empty_state_shares": {"O": 0.39, "Si": 0.0, "Hf": 0.61, "Al": 0.0, "Y": 0.0}, "threshold_shift_V": 0.227, "largest_force_left_eV_per_angstrom": 0.484, "dopants": {"Al": {"effective_coordination_number": 3.71, "oxygen_bond_angstrom": 1.743, "share_of_its_oxygens_on_Si": 0.18, "share_of_its_oxygens_on_Hf": 0.55}, "Y": {"effective_coordination_number": 5.68, "oxygen_bond_angstrom": 2.303, "share_of_its_oxygens_on_Si": 0.29, "share_of_its_oxygens_on_Hf": 0.71}}, "Si_O_Si_bridges": 45, "oxygens_on_one_Si": 6, "O_O_bonds": 0}, "structure_from_the_learned_potentials": {"cell_angstrom": [10.5, 10.5, 29.0], "elements": "O Si O O Si O O O O O O O Si Si O O Si Si O O Si O O O O O O Si Si O Si Si O Si Si Si O Si O O O Si Si O O O O O Si Si O O Si Si O O O O O O Si O O O O Si O O O O Si O O O O Hf O O Hf O O O O O O O Hf O O O O O O Hf O O O O Hf O O O Hf Hf O O Hf Hf O O O O O O O O Hf O Hf O Hf Hf O Hf O Hf O Hf O Hf Hf O Hf O O Hf O Hf Hf O O Hf O Hf Al Y O O O O O O Y Al Y O O Al O O Al O Y O", "tags": "11101010001001110000010010011111101100010101111100010010000101001011001012222211221111222121212211221211112221111112122212222121211121212221121111111111111111111111", "positions_angstrom": [[2.424, 4.772, 10.454], [3.233, 7.263, 12.188], [10.242, 1.58, 11.116], [10.174, 3.996, 5.336], [4.452, 2.287, 13.482], [6.128, 1.006, 5.814], [5.69, 1.577, 10.316], [4.032, 7.667, 8.437], [0.287, 7.834, 7.652], [8.171, 8.088, 8.001], [9.283, 2.523, 17.582], [9.475, 1.37, 5.727], [5.433, 10.312, 6.708], [3.522, 3.91, 9.631], [10.006, 8.713, 9.971], [7.959, 0.759, 12.438], [9.619, 8.668, 8.401], [2.504, 10.096, 6.97], [2.319, 4.42, 5.714], [2.261, 8.677, 6.167], [0.765, 8.012, 6.107], [6.733, 7.052, 10.022], [1.303, 0.606, 6.597], [10.314, 9.224, 5.496], [8.583, 7.513, 11.662], [5.412, 8.695, 6.39], [7.575, 3.194, 5.638], [1.33, 5.312, 11.537], [4.161, 1.176, 10.669], [4.96, 4.35, 10.326], [7.01, 7.132, 11.631], [8.571, 1.472, 11.164], [10.399, 4.004, 9.79], [4.936, 7.294, 7.133], [5.297, 4.896, 11.82], [10.11, 3.217, 11.16], [6.409, 2.52, 7.94], [6.594, 1.3, 9.001], [6.242, 6.45, 7.58], [0.585, 4.006, 12.174], [8.523, 5.543, 8.56], [10.148, 7.829, 11.335], [10.264, 0.127, 6.381], [8.036, 1.046, 9.686], [0.376, 6.448, 10.888], [3.293, 2.288, 9.813], [6.852, 5.469, 12.127], [4.125, 10.067, 10.36], [9.132, 2.937, 6.044], [0.816, 5.0, 5.968], [6.099, 10.469, 8.191], [2.854, 7.912, 10.729], [6.217, 2.586, 6.315], [9.75, 4.507, 8.433], [2.153, 6.121, 12.701], [9.269, 3.171, 7.648], [0.504, 5.069, 7.566], [4.152, 6.164, 6.256], [0.719, 6.55, 5.404], [3.801, 1.438, 12.23], [3.755, 4.588, 6.487], [4.549, 6.329, 11.997], [2.544, 9.824, 8.562], [3.454, 4.271, 8.051], [0.161, 8.56, 12.689], [7.463, 6.754, 8.573], [4.941, 3.767, 12.911], [8.476, 3.147, 11.33], [3.888, 0.28, 6.567], [4.923, 3.544, 5.988], [3.431, 8.83, 9.506], [9.679, 10.195, 7.844], [1.405, 1.922, 18.19], [2.712, 2.378, 21.644], [10.486, 2.37, 21.839], [4.116, 7.619, 22.134], [2.744, 0.621, 23.595], [7.996, 0.622, 23.596], [0.402, 3.799, 17.839], [8.191, 0.797, 15.245], [10.48, 5.866, 21.843], [7.99, 4.12, 23.61], [9.429, 5.936, 13.52], [9.202, 7.608, 20.08], [1.681, 7.291, 16.04], [6.67, 5.427, 18.412], [9.363, 4.117, 22.134], [2.74, 4.118, 23.605], [0.306, 0.615, 23.654], [5.683, 0.068, 16.52], [2.704, 5.864, 21.647], [3.664, 5.382, 17.848], [7.954, 5.864, 21.649], [8.427, 5.975, 19.233], [7.963, 2.38, 21.649], [10.487, 9.364, 21.835], [3.784, 0.769, 20.04], [3.738, 7.619, 20.046], [1.454, 2.369, 23.227], [7.993, 7.617, 23.6], [9.92, 5.661, 17.835], [5.552, 7.624, 23.664], [2.391, 1.678, 16.135], [8.438, 9.35, 19.268], [7.868, 3.286, 14.065], [1.507, 4.208, 19.476], [4.116, 4.121, 22.134], [6.705, 2.372, 23.231], [5.233, 9.369, 21.842], [8.094, 7.591, 17.862], [9.138, 0.641, 20.016], [9.048, 4.064, 19.869], [1.55, 7.131, 18.832], [5.388, 4.739, 16.193], [0.554, 0.986, 15.715], [0.302, 7.618, 23.659], [0.112, 7.616, 17.279], [5.556, 0.621, 23.657], [9.368, 7.615, 22.131], [5.549, 4.12, 23.663], [5.045, 0.356, 18.375], [4.122, 0.622, 22.13], [2.741, 7.617, 23.602], [6.7, 5.87, 23.234], [5.237, 2.373, 21.841], [8.225, 2.29, 19.394], [5.23, 5.872, 21.848], [5.228, 4.002, 17.977], [2.711, 9.368, 21.646], [2.839, 5.848, 19.564], [2.257, 8.985, 19.433], [3.941, 2.256, 17.738], [1.453, 9.365, 23.227], [3.008, 10.428, 15.314], [7.963, 9.368, 21.647], [2.768, 2.466, 19.522], [0.299, 4.116, 23.66], [9.373, 0.617, 22.129], [6.703, 9.369, 23.228], [4.109, 4.039, 19.944], [8.569, 10.436, 17.512], [1.449, 5.864, 23.231], [6.53, 9.837, 19.187], [6.462, 6.683, 16.482], [9.49, 1.095, 16.463], [3.201, 5.659, 15.76], [3.287, 8.347, 13.375], [6.456, 8.091, 12.783], [0.35, 9.221, 18.522], [3.374, 2.627, 14.639], [3.427, 9.674, 18.087], [4.701, 7.342, 15.814], [4.918, 9.25, 14.666], [8.076, 4.923, 13.752], [1.383, 9.075, 14.579], [1.649, 3.879, 16.361], [5.683, 1.348, 13.974], [7.349, 10.113, 16.277], [7.015, 8.594, 15.513], [6.393, 2.318, 18.689], [7.441, 1.659, 13.877], [7.425, 6.04, 14.991], [8.639, 7.842, 14.013], [9.976, 8.597, 15.641]]}, "structure_after_r2SCAN": {"cell_angstrom": [10.5, 10.5, 29.0], "elements": "O Si O O Si O O O O O O O Si Si O O Si Si O O Si O O O O O O Si Si O Si Si O Si Si Si O Si O O O Si Si O O O O O Si Si O O Si Si O O O O O O Si O O O O Si O O O O Si O O O O Hf O O Hf O O O O O O O Hf O O O O O O Hf O O O O Hf O O O Hf Hf O O Hf Hf O O O O O O O O Hf O Hf O Hf Hf O Hf O Hf O Hf O Hf Hf O Hf O O Hf O Hf Hf O O Hf O Hf Al Y O O O O O O Y Al Y O O Al O O Al O Y O", "tags": "11101010001001110000010010011111101100010101111100010010000101001011001012222211221111222121212211221211112221111112122212222121211121212221121111111111111111111111", "positions_angstrom": [[2.446, 4.641, 10.39], [3.198, 7.136, 12.02], [10.34, 1.413, 10.89], [10.174, 3.996, 5.336], [4.647, 2.26, 13.391], [6.128, 1.006, 5.814], [5.743, 1.513, 10.345], [4.032, 7.667, 8.437], [0.287, 7.834, 7.652], [8.171, 8.088, 8.001], [9.369, 1.755, 17.266], [9.475, 1.37, 5.727], [5.433, 10.312, 6.708], [3.542, 3.789, 9.581], [9.95, 8.615, 9.988], [8.112, 0.451, 12.275], [9.619, 8.668, 8.401], [2.504, 10.096, 6.97], [2.319, 4.42, 5.714], [2.261, 8.677, 6.167], [0.765, 8.012, 6.107], [6.77, 7.123, 9.996], [1.303, 0.606, 6.597], [10.314, 9.224, 5.496], [8.66, 7.164, 11.69], [5.412, 8.695, 6.39], [7.575, 3.194, 5.638], [1.356, 5.135, 11.481], [4.214, 1.087, 10.647], [4.988, 4.192, 10.247], [7.038, 6.976, 11.588], [8.682, 1.294, 11.073], [10.339, 3.968, 9.804], [4.936, 7.294, 7.133], [5.289, 4.854, 11.693], [10.216, 3.03, 11.099], [6.409, 2.52, 7.94], [6.594, 1.3, 9.001], [6.242, 6.45, 7.58], [0.77, 3.736, 12.086], [8.523, 5.543, 8.56], [10.168, 7.649, 11.277], [10.264, 0.127, 6.381], [8.077, 1.076, 9.586], [0.431, 6.291, 10.809], [3.336, 2.161, 9.749], [6.818, 5.356, 11.925], [4.156, 9.979, 10.355], [9.132, 2.937, 6.044], [0.816, 5.0, 5.968], [6.099, 10.469, 8.191], [2.729, 7.866, 10.637], [6.217, 2.586, 6.315], [9.75, 4.507, 8.433], [2.208, 5.952, 12.614], [9.269, 3.171, 7.648], [0.504, 5.069, 7.566], [4.152, 6.164, 6.256], [0.719, 6.55, 5.404], [3.927, 1.379, 12.209], [3.755, 4.588, 6.487], [4.54, 6.294, 11.744], [2.544, 9.824, 8.562], [3.454, 4.271, 8.051], [0.2, 8.29, 12.656], [7.463, 6.754, 8.573], [4.807, 3.842, 12.87], [8.618, 2.938, 11.492], [3.888, 0.28, 6.567], [4.923, 3.544, 5.988], [3.403, 8.799, 9.484], [9.679, 10.195, 7.844], [1.443, 1.312, 17.754], [2.889, 1.59, 21.207], [10.663, 1.582, 21.402], [4.293, 6.832, 21.697], [2.921, -0.167, 23.158], [8.173, -0.166, 23.158], [0.344, 3.193, 17.554], [8.383, 0.04, 14.952], [10.657, 5.078, 21.406], [8.167, 3.333, 23.173], [9.857, 5.423, 13.475], [9.408, 6.949, 19.611], [1.971, 6.657, 15.7], [6.781, 4.59, 18.054], [9.54, 3.329, 21.698], [2.917, 3.33, 23.168], [0.482, -0.173, 23.217], [5.962, -0.434, 16.089], [2.88, 5.076, 21.21], [3.74, 4.638, 17.382], [8.13, 5.076, 21.212], [8.474, 5.294, 18.911], [8.14, 1.592, 21.212], [10.664, 8.577, 21.398], [3.703, -0.112, 19.495], [4.083, 6.777, 19.625], [1.631, 1.581, 22.79], [8.17, 6.83, 23.163], [9.954, 5.116, 17.512], [5.728, 6.836, 23.227], [2.413, 1.253, 15.82], [8.272, 8.623, 19.014], [8.653, 2.608, 14.28], [1.609, 3.512, 19.096], [4.293, 3.333, 21.697], [6.882, 1.584, 22.794], [5.41, 8.581, 21.405], [7.547, 6.961, 17.944], [9.314, -0.141, 19.62], [9.17, 3.292, 19.436], [1.689, 6.476, 18.717], [5.562, 4.054, 15.794], [0.668, 0.323, 15.324], [0.478, 6.83, 23.222], [0.597, 6.977, 17.007], [5.733, -0.167, 23.22], [9.545, 6.828, 21.694], [5.726, 3.333, 23.226], [5.192, -0.173, 17.883], [4.299, -0.165, 21.693], [2.918, 6.829, 23.165], [6.877, 5.082, 22.797], [5.414, 1.585, 21.404], [8.292, 1.48, 19.012], [5.406, 5.084, 21.411], [5.337, 3.282, 17.546], [2.887, 8.58, 21.209], [3.008, 5.123, 19.138], [2.821, 8.354, 18.954], [3.98, 1.571, 17.36], [1.63, 8.577, 22.79], [3.216, 10.069, 15.184], [8.139, 8.58, 21.21], [2.799, 1.762, 19.109], [0.476, 3.328, 23.224], [9.55, -0.171, 21.692], [6.88, 8.581, 22.792], [4.222, 3.258, 19.527], [8.746, 9.627, 17.251], [1.626, 5.077, 22.794], [6.619, 9.666, 19.065], [6.479, 5.958, 16.256], [9.662, 0.351, 16.181], [3.327, 4.866, 15.228], [3.302, 8.205, 13.199], [6.502, 7.912, 12.766], [1.258, 8.717, 17.764], [3.537, 2.464, 14.562], [4.185, 8.622, 17.603], [4.817, 6.549, 15.309], [5.03, 8.566, 14.538], [8.778, 4.256, 14.044], [1.48, 8.772, 14.475], [1.512, 3.346, 16.033], [6.015, 1.566, 13.816], [7.548, 9.402, 15.982], [7.133, 7.838, 15.415], [6.502, 1.679, 18.196], [7.74, 1.247, 13.806], [7.847, 5.35, 15.023], [8.845, 7.214, 13.989], [10.136, 7.998, 15.548]]}, "run_times": ["melt and quench of 2 cells with the learned potential PET-MAD, 64 runs (164 atoms): 1,967 to 5,320 s each on 4 vCPUs (AMD EPYC, Intel Xeon).", "r²SCAN relaxation, 128 runs (164 atoms): 101 to 835 s each on 16 vCPUs (AMD EPYC, Intel Xeon).", "HSE06 single point, 4 runs (164 atoms): 487 to 615 s each on 16 vCPUs (AMD EPYC)."]}